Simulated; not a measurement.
{"formula": "WO3", "space_group": "Pbcn", "property": "point defect", "of": {"defect": "S on O's site", "site": ["O", "8d", 0.2181, 0.4948, 0.0122]}, "method": {"name": "HSE06 supercell at one k-point, with the atoms held where r²SCAN left them after a search in PBEsol, and corrected for its size", "program": "VASP 6.6.1, with our DFT code for the band gap and the permittivities, and pydefect 0.10.1 for the correction", "known_error": "This sort of defect wasn't checked systematically, but donors' levels deeper than 0.1 eV were 0.3 eV from measured ones on average, and anion vacancies' 0.5 eV."}, "notes": ["No charge more positive than +4 was calculated, though it may reach one, so a level may be missing. An electron that might trap itself beside it wasn't sought. Only the nearest neighbours are listed, so longer bonds may be left out.", "In such a compound of W, HSE06's gap may be too wide as well as too narrow, and the levels' depths err with it.", "The remaining notes are on the crystal's structure and ground state.", "A measured crystal that otherwise matches it is reported with a distortion to a lower symmetry, which the calculated one lacks.", "The gap in r²SCAN is typically 20 to 30% too narrow, by our tests."], "caution": "Some of these results are doubtful; see the notes after them.", "values": {"host_band_gap_eV": 2.88, "stable_charges": [4, 0], "further_charges_may_be_stable": true, "transition_levels": [{"charges": "+4/0", "above_valence_band_eV": 2.55, "below_conduction_band_eV": 0.32}]}, "structure": {"cell": {"a": 7.338, "b": 7.769, "c": 7.58}, "sites": [["W", "8d", 0.2482, 0.2181, 0.0279], ["O", "8d", 0.0004, 0.2206, 0.9655], ["O", "8d", 0.2144, 0.2424, 0.2594], ["O", "8d", 0.2181, 0.4948, 0.0122]], "relaxed_in": "r²SCAN", "starting_structure": "a calculated one from the Materials Project"}, "ground_state": {"method": "r²SCAN", "program": "our DFT code", "energy_above_hull_meV_per_atom": 0, "magnetic_order": "none"}, "notes_on_the_results": {"notes": ["Charges from +4 to −2 were calculated, in a supercell of 64 atoms whose images lie 10.5 Å apart. There, at one mean-value k-point, away from Γ, VASP relaxed 23 defect structures with PBEsol, and then, with r²SCAN, the best at each charge that the defect held. A relaxation stops, often at its first step in the second functional, once it is predicted to gain under 4 meV more in the first or 8 meV in the second, and that gain is counted. One that runs out of steps may have up to 50 meV left. The size correction (after Kumagai and Oba) uses a static permittivity of 11 to over 200 by axis. Of three sites it is on the one that is lowest at a charge of 0, by 0.11 and 0.26 eV in PBEsol. Its other charges were started only there, and on another site its levels may differ.", "VASP then ran HSE06 on six of the defect's structures and on the perfect cell, with the atoms held. Those are the states that were stable in r²SCAN or might become so, and the hybrid hasn't tested any other charge. The valence-band top is the perfect cell's highest level, moved by r²SCAN's step from its k-point to the true top, and the gap of 2.9 eV is HSE06's by our DFT code. These values leave out spin–orbit coupling, which narrows the ground state's gap by 0.07 eV.", "As the Fermi level rises through the gap, the defect's charge goes from +4 to 0. (+4/0) lies 2.55 eV above the valence-band top and 0.32 eV below the conduction-band bottom. It takes more than one electron at once (negative U), and there the charge +3 lies 0.26 eV higher by a hydrogen-like estimate, +2 lies 0.03 eV higher and +1 lies 0.33 eV higher. No negative state was found to be stable in the gap.", "Counting from the valence-band top, the study from r²SCAN's energies, in the same gap, has (+4/0) at 2.42 eV.", "At a charge of 0, it has 2 W at 2.19 to 2.47 Å, where O had 2 W at 1.76 to 2.16 Å, and lies 0.7 Å off the site. At a charge of +4, it has 2 O at 1.62 Å, where O had 1 W at 1.76 Å (of which 1 W is now 2.62 Å away), and lies 1.6 Å off the site, and one O atom has moved 0.9 Å towards the defect's site.", "At a charge of +4, HSE06 leaves a force of 0.8 eV/Å, net of any in the perfect cell, on an atom, so that state might gain up to some tenths of an eV by relaxing.", "At a charge of +4 at least one starting structure didn't settle, or rearranged the whole cell, and is left out."]}, "run_times": {"this_property": ["Our DFT code, HSE06 single point (32 atoms, 3×3×3 k-mesh): 70 s on 16 vCPUs (AMD EPYC).", "Our DFT code, r²SCAN single point with band energies (32 atoms, 54 k-points, bands at 4 k-points): 9 s on 16 vCPUs (AMD EPYC).", "Our DFT code, r²SCAN DFPT Γ-point phonons, permittivity and Born charges with their ground state (32 atoms, 36 k-points, further k-points of its own for the field's response): 3.5 min on 16 vCPUs (AMD EPYC).", "Our DFT code, r²SCAN DFPT Γ-point phonons with their ground state (32 atoms, 128 k-points): 3.9 min on 16 vCPUs (AMD EPYC).", "pydefect, finite-size charge corrections, 35 runs: 2 to 6 s each on 4 vCPUs, summing to 1.9 min.", "Its runs, timed or not, include those on the perfect crystal, and the semilocal search for the defect's structures."]}}